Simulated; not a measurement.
{"formula": "Hg3AsS4Br", "space_group": "P6_3mc", "property": "the gap's shift by zero-point motion and by warming, and its slope", "method": {"name": "the gap with temperature, starting from the crystal as relaxed in r²SCAN", "program": "VASP 6.6.1; our DFT code; the learned potential PET-OMAD; the learned potential PET-MAD", "settings": {"functional": "r2SCAN"}, "run_in": "r²SCAN", "by_quantity": ["band gap: r²SCAN's gap plus its shift to 300 K, by r²SCAN's harmonic phonons, and in part a learned potential's expansion of a structure that it relaxed and DFT didn't", "slope of the gap with temperature, zero-point shift of the gap: r²SCAN's harmonic phonons, and in part a learned potential's expansion of a structure that it relaxed and DFT didn't"], "in_general": "Second-order perturbation theory (Allen, Heine and Cardona, non-adiabatic) shifts the ground state's band edges by PBEsol's or r²SCAN's harmonic phonons, corrected for long polar waves. Thermal expansion comes from a learned potential, which relaxes the crystal itself, and its effect from the ground state's method. Anharmonicity, spin–orbit coupling and excitons are omitted. PBE's zero-point shifts mostly lie within 25% of measured ones (Miglio and others, 2020), and slopes are usually too gentle. A run that names no functional takes r²SCAN where the tool allows that for the crystal, and otherwise PBEsol. In our tests on 15 crystals, r²SCAN's zero-point shifts were 40% over measured ones at the median. PBEsol's shifts are ABINIT's or Quantum ESPRESSO 7.5's, with our own pseudopotentials. r²SCAN's are VASP's, from displaced supercells. Our scripts join the sums and work out α, the expansion, supercells' force constants and, outside ABINIT, the longest waves."}, "caution": "Some of these results are doubtful; see the notes after them.", "values": {"zero-point_shift_of_the_gap_with_r²SCAN's_phonons_in_meV": -164, "shift_of_the_gap_at_300_K_from_the_static_crystal's_with_r²SCAN's_phonons_in_meV": -324, "change_of_the_gap_with_temperature_near_300_K_with_r²SCAN's_phonons_in_meV/K": -0.734, "change_of_the_gap_with_temperature_near_300_K_at_a_fixed_lattice_with_r²SCAN's_phonons_in_meV/K": -0.686, "zero-point_shift_of_the_gap_at_a_fixed_lattice_with_r²SCAN's_phonons_in_meV": -151, "shift_of_the_gap_at_300_K_at_a_fixed_lattice_with_r²SCAN's_phonons_in_meV": -307, "band_gap_at_300_K_with_r²SCAN's_phonons_in_eV": 1.47, "Fröhlich_coupling_α_of_the_more_strongly_coupled_carrier_with_r²SCAN's_phonons": 4.2}, "structure": {"cell": {"a": 7.505, "c": 9.626}, "sites": [["Hg", "6c", 0.496, 0.504, 0], ["As", "2a", 0, 0, 0.0128], ["S", "2b", "1/3", "2/3", 0.1328], ["S", "6c", 0.1492, 0.8508, 0.3874], ["Br", "2b", "1/3", "2/3", 0.7174]], "relaxed_in": "r²SCAN", "starting_structure": "a measured one from the Crystallography Open Database"}, "notes_on_the_results": {"notes": ["The gap with temperature, by the non-adiabatic theory of Allen, Heine and Cardona in VASP, with r²SCAN's electrons and harmonic phonons in the ground state's own cell. Between the ground state's band edges this calculation has a gap of 1.80 eV.", "At a fixed lattice, zero-point motion moves the valence edge (at a point near k = (0.28, 0.17, 0)) by +94 meV and the conduction edge (at a point near k = (0, 0, 0.13)) by −57, and so the gap by −151. At 300 K these are +195, −112 and −307 meV.", "For comparison, the long-range field of polar phonons alone would bind a hole by 72 meV (α = 4.2, with ⟨√m⟩² = 2.7 electron masses), and an electron by 29 meV (α = 1.8, with ⟨√m⟩² = 0.42 electron masses). That is Fröhlich's αħω, with ε∞ = 6.6, ε₀ = 15.5 and a mean polar phonon of 17 meV. The Born charges and ε∞ are by perturbation theory in our DFT code, with r²SCAN.", "The phonons' mean energy is 19 meV. The atoms' root mean square displacements along one axis at 0 and 300 K are, in pm: S 5.5 and 13.6; As 4.7 and 12.7; Br 5.5 and 15.0; Hg 4.7 and 18.0.", "The thermal expansion is by the quasi-harmonic approximation to first order, in the learned potential PET-OMAD, on a structure that the potential relaxed and DFT didn't. Put on the ground state's own cell, it changes the volume by +0.45% at 0 K and +2.38% at 300 K, by which temperature it has changed a by +0.48% and c by +1.41%. In r²SCAN that moves the gap by −13 and −17 meV, with a slope of −0.047 meV/K near 300 K. A second learned potential, PET-MAD, gives its own expansion, likewise of a structure that it relaxed, by which the gap in r²SCAN moves by −12 and +10 meV, with a slope of +0.039 meV/K. Such potentials' expansions are typically 10 to 20% off measurement, and they often err on which axis expands more.", "In all, the gap lies −164 meV from the static crystal's at 0 K, and −324 meV at 300 K. Near 300 K it changes by −0.734 meV/K: −0.686 by vibrations and −0.047 by expansion. With r²SCAN's static gap of 1.80 eV, that leaves 1.47 eV at 300 K.", "The phonons were calculated in one supercell, of 108 atoms and with one wave vector for its electrons, and interpolated to a mesh of 10×10×10, with a correction for longer polar waves. Halving that mesh moves the shifts at 0 and 300 K by 31 and 2 meV, and the slope by 0.13 meV/K, so they are rough. The sum's broadening, of 20 meV, makes the polar phonons' part of the slope a tenth or two too steep. The interpolation has the atoms' dipoles but not their quadrupoles, which overstates the piezoelectric coupling to sound, and can steepen the gap's fall by a few hundredths of a meV/K. The valence edge's shift was taken 0.07 Å⁻¹ from it, at the nearest point that the sums' meshes hold, which makes it less sure. The conduction edge's shift was taken 0.04 Å⁻¹ from it, at the nearest point that the sums' meshes hold, which makes it less sure. Hg moves so far that anharmonicity, which is left out, probably matters at 300 K. Spin–orbit coupling is left out, which with Hg can change an edge and its shift."], "on_the_method": {"caveats": ["The phonons were calculated in one supercell, of 108 atoms and with one wave vector for its electrons, and interpolated to a mesh of 10×10×10, with a correction for longer polar waves. Halving that mesh moves the shifts at 0 and 300 K by 31 and 2 meV, and the slope by 0.13 meV/K, so they are rough.", "Hg moves so far that anharmonicity, which is left out, probably matters at 300 K.", "A second learned potential, PET-MAD, gives its own expansion, likewise of a structure that it relaxed, by which the gap in r²SCAN moves by −12 and +10 meV, with a slope of +0.039 meV/K. Such potentials' expansions are typically 10 to 20% off measurement, and they often err on which axis expands more."]}}, "run_times": {"this_calculation": ["Our DFT code, r²SCAN single point, 8 runs (18 atoms): from 8 s (48 k-points) to 16 s (100 k-points) on 4 vCPUs (AMD EPYC), summing to 2.0 min.", "Our DFT code, r²SCAN DFPT permittivity and Born charges with their ground state (18 atoms, 48 k-points, further k-points of its own for the field's response): 66 s on 16 vCPUs (AMD EPYC).", "The learned potential PET-OMAD, relaxation, and quasi-harmonic phonons in supercells (18-atom unit cell): 3.3 min on 4 vCPUs (AMD EPYC).", "Our DFT code, r²SCAN single point with band energies, 7 runs (18 atoms, 3×3×3 k-mesh, bands at 27 k-points): 10 to 29 s each on 16 vCPUs, summing to 2.0 min.", "Our DFT code, r²SCAN single point with band energies, 2 runs (18 atoms, 3×3×3 k-mesh, bands at 1 k-point): 10 s each on 4 vCPUs (AMD EPYC).", "The learned potential PET-MAD, relaxation, and quasi-harmonic phonons in supercells (18-atom unit cell): 3.1 min on 4 vCPUs (AMD EPYC)."]}}